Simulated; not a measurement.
{"material": "Si/Ge₀.₉₀₆₂₅Sn₀.₀₉₃₇₅ on Si₀.₅Ge₀.₅(001)", "family": "junctions of silicon, germanium and tin", "design": {"substrate": "Si0.5Ge0.5", "face": "001", "first": "Si", "second": "Ge0.90625Sn0.09375"}, "junction": "Si/Ge₀.₉₀₆₂₅Sn₀.₀₉₃₇₅ on Si₀.₅Ge₀.₅(001)", "substrate": "Si0.5Ge0.5", "face": "001", "method": "VASP. Each layer is strained to the substrate's lattice and relaxed in r²SCAN+rVV10. Its band edges are HSE06's, plus the shift that spin–orbit coupling gives the valence edge in r²SCAN. A superlattice of the two, relaxed in r²SCAN, lines them up. An alloy's conduction edge is the centre of its lowest unfolded valley. Its valence edge comes from the centre of its cell's three top levels, split again by the standard three-band formula, with its parents' calculated splitting under this strain and the cell's own strength of spin–orbit coupling.", "check_against_measurements": {"summary": "Against 19 measured junctions on (001), the barrier for holes missed by 0.10 eV on average, which passed narrowly. Most were measured by only one laboratory each, 17 have pure silicon as one side, and only three differ in tin, by up to 10%. The four barriers for electrons all join silicon to alloys with at most 35% germanium, so those in germanium-rich or tin alloys are unchecked, as are junctions of germanium with its tin alloys, the (110) face and the gaps.", "properties": {"barrier for holes": {"bar": "met", "least_change_taken_as_resolved": "0.2 eV"}, "barrier for electrons": {"bar": "missed, with only four measured junctions against the six needed, though those were 0.05 eV off on average", "least_change_taken_as_resolved": "0.2 eV"}}}, "limits": "The atoms are at rest and the interfaces abrupt. Each layer is taken as coherent and uniform, whether or not it could be grown so. This method's gaps are mostly too small, by up to about 0.3 eV in cubic III–V compounds, 0.5 in cubic II–VI ones and 0.9 in ZnO, so it can close a narrow gap that is really open. Against the centre of the top levels in cells of 256 atoms, in r²SCAN without spin–orbit coupling, an alloy's valence edge was mostly within 0.04 eV, but up to 0.12 too low in alloys of very unlike anions, whose highest, partly localised level lay up to 0.18 above it. The small cell also mixes the valleys, so the conduction edge can lie 0.3 eV above the cell's lowest level, and is then uncertain by about 0.1.", "definition": "A barrier is the step in energy that a carrier meets in passing from the first layer into the second, as the mean of the superlattice's two interfaces. For electrons it is the second layer's conduction edge less the first's, and for holes the first layer's valence edge less the second's.", "barriers_eV": {"HSE06": {"electrons": 0.59, "holes": -0.885}, "HSE06 with spin–orbit coupling": {"electrons": 0.59, "holes": -0.997}}, "alignment_as_calculated": "of type III (a broken gap), with electrons in the first layer and holes in the second, whose edges overlap by 0.20 eV", "first_layer": {"material": "Si", "cell": "four atoms", "unstrained_a_by_Vegards_law_A": 5.432, "mean_strain_in_plane_percent": 2.01, "strain_along_growth_axis_percent": -1.54, "mean_tensile_stress_in_plane_GPa": 3.5, "mean_bond_lengths_A": {"Si–Si": 2.372}, "band_gap_eV": {"HSE06": 0.794, "HSE06 with spin–orbit coupling": 0.793}, "HSE06_valleys_above_conduction_edge_eV": {"Δ": [0.33, 0.33, -0.0], "X": [0.47, 0.47, 0.18], "L": [1.13, 1.13, 1.13, 1.13], "Γ": [2.26]}, "r2SCAN_splitting_of_top_two_valence_bands_eV": 0.239, "structure_before_relaxing": {"cell_A": [[3.918, 0.0, 0.0], [0.0, 3.918, 0.0], [0.0, 0.0, 5.332]], "symbols": ["Si", "Si", "Si", "Si"], "positions_A": [[0.0, 0.0, 0.666], [1.959, 0.0, 1.999], [1.959, 1.959, 3.332], [0.0, 1.959, 4.665]]}, "structure_after_relaxing": {"cell_A": [[3.918, 0.0, 0.0], [0.0, 3.918, 0.0], [0.0, 0.0, 5.348]], "symbols": ["Si", "Si", "Si", "Si"], "positions_A": [[-0.0, 0.0, 0.669], [1.959, -0.0, 2.006], [1.959, 1.959, 3.343], [0.0, 1.959, 4.68]]}}, "second_layer": {"material": "Ge0.90625Sn0.09375", "cell": "one special quasirandom structure of 32 atoms", "unstrained_a_by_Vegards_law_A": 5.733, "mean_strain_in_plane_percent": -3.35, "strain_along_growth_axis_percent": 2.66, "mean_tensile_stress_in_plane_GPa": -5.2, "mean_bond_lengths_A": {"Ge–Ge": 2.428, "Ge–Sn": 2.55, "Sn–Sn": 2.683}, "band_gap_eV": {"HSE06": 0.499, "HSE06 with spin–orbit coupling": 0.385}, "HSE06_valleys_above_conduction_edge_eV": {"L": [0.0, 0.0, 0.01, 0.01], "Δ": [0.05, 0.05, 0.59], "X": [0.23, 0.18, 0.68], "Γ": [0.18]}, "splitting_of_top_two_valence_bands_from_its_parents_under_this_strain_eV": 0.171, "small_cells_own_highest_level_above_the_valence_edge_eV": 0.028, "structure_before_relaxing": {"cell_A": [[7.836, 0.0, 0.0], [0.0, 7.836, 0.0], [0.0, 0.0, 11.839]], "symbols": ["Ge", "Ge", "Ge", "Ge", "Ge", "Ge", "Ge", "Ge", "Ge", "Ge", "Ge", "Ge", "Ge", "Ge", "Ge", "Ge", "Ge", "Ge", "Ge", "Ge", "Ge", "Ge", "Sn", "Ge", "Ge", "Ge", "Ge", "Ge", "Ge", "Sn", "Ge", "Sn"], "positions_A": [[0.0, 0.0, 0.74], [1.959, 0.0, 2.22], [1.959, 1.959, 3.7], [0.0, 1.959, 5.18], [0.0, 0.0, 6.659], [1.959, 0.0, 8.139], [1.959, 1.959, 9.619], [0.0, 1.959, 11.099], [0.0, 3.918, 0.74], [1.959, 3.918, 2.22], [1.959, 5.877, 3.7], [0.0, 5.877, 5.18], [0.0, 3.918, 6.659], [1.959, 3.918, 8.139], [1.959, 5.877, 9.619], [0.0, 5.877, 11.099], [3.918, 0.0, 0.74], [5.877, 0.0, 2.22], [5.877, 1.959, 3.7], [3.918, 1.959, 5.18], [3.918, 0.0, 6.659], [5.877, 0.0, 8.139], [5.877, 1.959, 9.619], [3.918, 1.959, 11.099], [3.918, 3.918, 0.74], [5.877, 3.918, 2.22], [5.877, 5.877, 3.7], [3.918, 5.877, 5.18], [3.918, 3.918, 6.659], [5.877, 3.918, 8.139], [5.877, 5.877, 9.619], [3.918, 5.877, 11.099]]}, "structure_after_relaxing": {"cell_A": [[7.836, 0.0, 0.0], [0.0, 7.836, 0.0], [0.0, 0.0, 11.771]], "symbols": ["Ge", "Ge", "Ge", "Ge", "Ge", "Ge", "Ge", "Ge", "Ge", "Ge", "Ge", "Ge", "Ge", "Ge", "Ge", "Ge", "Ge", "Ge", "Ge", "Ge", "Ge", "Ge", "Sn", "Ge", "Ge", "Ge", "Ge", "Ge", "Ge", "Sn", "Ge", "Sn"], "positions_A": [[0.034, -0.018, 0.774], [1.94, -0.005, 2.252], [1.943, 1.941, 3.672], [0.018, 1.937, 5.12], [0.02, 0.003, 6.58], [1.946, 0.018, 8.075], [1.955, 1.959, 9.579], [0.099, 1.951, 11.143], [0.017, 3.942, 0.758], [1.94, 3.923, 2.257], [1.955, 5.894, 3.663], [0.029, 5.893, 5.111], [0.1, 3.908, 6.493], [1.94, 3.893, 8.059], [1.883, 5.871, 9.47], [0.029, 5.895, 11.039], [3.889, 0.055, 0.864], [5.897, 0.011, 2.231], [5.894, 1.956, 3.697], [3.901, 1.938, 5.119], [3.902, -0.014, 6.6], [5.894, -0.044, 7.994], [5.863, 1.885, 9.665], [3.804, 1.947, 11.163], [3.902, 3.861, 0.847], [5.896, 3.904, 2.235], [5.878, 5.877, 3.682], [3.885, 5.893, 5.106], [3.81, 3.925, 6.512], [5.887, 3.977, 7.985], [5.975, 5.969, 9.547], [3.91, 5.889, 11.043]]}}, "superlattice_before_relaxing": {"cell_A": [[7.836, 0.0, 0.0], [0.0, 7.836, 0.0], [0.0, 0.0, 33.701]], "symbols": ["Si", "Si", "Si", "Si", "Si", "Si", "Si", "Si", "Si", "Si", "Si", "Si", "Si", "Si", "Si", "Si", "Si", "Si", "Si", "Si", "Si", "Si", "Si", "Si", "Si", "Si", "Si", "Si", "Si", "Si", "Si", "Si", "Si", "Si", "Si", "Si", "Si", "Si", "Si", "Si", "Si", "Si", "Si", "Si", "Si", "Si", "Si", "Si", "Ge", "Ge", "Ge", "Ge", "Ge", "Ge", "Ge", "Ge", "Ge", "Ge", "Ge", "Ge", "Ge", "Ge", "Ge", "Ge", "Ge", "Ge", "Ge", "Ge", "Ge", "Ge", "Sn", "Ge", "Ge", "Ge", "Ge", "Ge", "Ge", "Sn", "Ge", "Sn", "Ge", "Ge", "Ge", "Ge", "Ge", "Ge", "Ge", "Ge", "Ge", "Ge", "Ge", "Ge", "Ge", "Ge", "Ge", "Ge"], "positions_A": [[0.0, 0.0, 0.669], [1.959, 0.0, 2.006], [1.959, 1.959, 3.343], [0.0, 1.959, 4.68], [0.0, 0.0, 6.017], [1.959, 0.0, 7.354], [1.959, 1.959, 8.691], [0.0, 1.959, 10.028], [0.0, 0.0, 11.365], [1.959, 0.0, 12.702], [1.959, 1.959, 14.039], [0.0, 1.959, 15.377], [0.0, 3.918, 0.669], [1.959, 3.918, 2.006], [1.959, 5.877, 3.343], [0.0, 5.877, 4.68], [0.0, 3.918, 6.017], [1.959, 3.918, 7.354], [1.959, 5.877, 8.691], [0.0, 5.877, 10.028], [0.0, 3.918, 11.365], [1.959, 3.918, 12.702], [1.959, 5.877, 14.039], [0.0, 5.877, 15.377], [3.918, 0.0, 0.669], [5.877, 0.0, 2.006], [5.877, 1.959, 3.343], [3.918, 1.959, 4.68], [3.918, 0.0, 6.017], [5.877, 0.0, 7.354], [5.877, 1.959, 8.691], [3.918, 1.959, 10.028], [3.918, 0.0, 11.365], [5.877, 0.0, 12.702], [5.877, 1.959, 14.039], [3.918, 1.959, 15.377], [3.918, 3.918, 0.669], [5.877, 3.918, 2.006], [5.877, 5.877, 3.343], [3.918, 5.877, 4.68], [3.918, 3.918, 6.017], [5.877, 3.918, 7.354], [5.877, 5.877, 8.691], [3.918, 5.877, 10.028], [3.918, 3.918, 11.365], [5.877, 3.918, 12.702], [5.877, 5.877, 14.039], [3.918, 5.877, 15.377], [0.034, 7.819, 16.819], [1.94, 7.831, 18.297], [1.943, 1.941, 19.717], [0.018, 1.937, 21.165], [0.02, 0.003, 22.625], [1.946, 0.018, 24.12], [1.955, 1.959, 25.624], [0.099, 1.951, 27.188], [0.017, 3.942, 16.803], [1.94, 3.923, 18.302], [1.955, 5.894, 19.708], [0.029, 5.893, 21.156], [0.1, 3.908, 22.538], [1.94, 3.893, 24.104], [1.883, 5.871, 25.515], [0.029, 5.895, 27.084], [3.889, 0.055, 16.909], [5.897, 0.011, 18.276], [5.894, 1.956, 19.742], [3.901, 1.938, 21.164], [3.902, 7.822, 22.645], [5.894, 7.792, 24.039], [5.863, 1.885, 25.71], [3.804, 1.947, 27.208], [3.902, 3.861, 16.892], [5.896, 3.904, 18.28], [5.878, 5.877, 19.727], [3.885, 5.893, 21.151], [3.81, 3.925, 22.557], [5.887, 3.977, 24.03], [5.975, 5.969, 25.592], [3.91, 5.889, 27.088], [0.034, 7.819, 28.59], [1.94, 7.831, 30.068], [1.943, 1.941, 31.488], [0.018, 1.937, 32.935], [0.017, 3.942, 28.574], [1.94, 3.923, 30.073], [1.955, 5.894, 31.478], [0.029, 5.893, 32.927], [3.889, 0.055, 28.68], [5.897, 0.011, 30.047], [5.894, 1.956, 31.513], [3.901, 1.938, 32.935], [3.902, 3.861, 28.663], [5.896, 3.904, 30.05], [5.878, 5.877, 31.498], [3.885, 5.893, 32.922]]}, "superlattice_after_relaxing": {"cell_A": [[7.836, 0.0, 0.0], [0.0, 7.836, 0.0], [0.0, 0.0, 33.701]], "symbols": ["Si", "Si", "Si", "Si", "Si", "Si", "Si", "Si", "Si", "Si", "Si", "Si", "Si", "Si", "Si", "Si", "Si", "Si", "Si", "Si", "Si", "Si", "Si", "Si", "Si", "Si", "Si", "Si", "Si", "Si", "Si", "Si", "Si", "Si", "Si", "Si", "Si", "Si", "Si", "Si", "Si", "Si", "Si", "Si", "Si", "Si", "Si", "Si", "Ge", "Ge", "Ge", "Ge", "Ge", "Ge", "Ge", "Ge", "Ge", "Ge", "Ge", "Ge", "Ge", "Ge", "Ge", "Ge", "Ge", "Ge", "Ge", "Ge", "Ge", "Ge", "Sn", "Ge", "Ge", "Ge", "Ge", "Ge", "Ge", "Sn", "Ge", "Sn", "Ge", "Ge", "Ge", "Ge", "Ge", "Ge", "Ge", "Ge", "Ge", "Ge", "Ge", "Ge", "Ge", "Ge", "Ge", "Ge"], "positions_A": [[-0.006, -0.005, 0.664], [1.963, -0.002, 1.986], [1.96, 1.959, 3.33], [0.001, 1.959, 4.675], [0.001, -0.0, 6.017], [1.958, 0.0, 7.361], [1.958, 1.958, 8.703], [0.001, 1.958, 10.045], [0.001, -0.001, 11.388], [1.959, -0.001, 12.733], [1.959, 1.96, 14.077], [-0.008, 1.962, 15.407], [-0.009, 3.924, 0.671], [1.963, 3.921, 1.989], [1.963, 5.878, 3.334], [0.001, 5.878, 4.674], [0.001, 3.918, 6.017], [1.958, 3.918, 7.362], [1.958, 5.877, 8.702], [0.001, 5.877, 10.045], [0.002, 3.918, 11.385], [1.959, 3.917, 12.73], [1.959, 5.875, 14.076], [-0.006, 5.872, 15.409], [3.924, 0.004, 0.644], [5.872, 0.001, 1.997], [5.875, 1.958, 3.341], [3.916, 1.959, 4.679], [3.917, 0.001, 6.021], [5.878, 0.0, 7.36], [5.878, 1.959, 8.703], [3.917, 1.958, 10.044], [3.917, -0.0, 11.387], [5.877, -0.001, 12.727], [5.877, 1.963, 14.063], [3.926, 1.962, 15.405], [3.926, 3.916, 0.651], [5.872, 3.918, 2.003], [5.872, 5.879, 3.34], [3.917, 5.878, 4.682], [3.917, 3.918, 6.021], [5.878, 3.918, 7.361], [5.877, 5.877, 8.703], [3.917, 5.877, 10.044], [3.916, 3.918, 11.384], [5.877, 3.918, 12.72], [5.878, 5.872, 14.065], [3.925, 5.872, 15.406], [-0.016, 7.837, 16.786], [1.963, 7.84, 18.192], [1.97, 1.93, 19.66], [0.024, 1.933, 21.106], [0.025, 0.008, 22.595], [1.943, 0.02, 24.108], [1.954, 1.958, 25.62], [0.104, 1.947, 27.194], [-0.005, 3.915, 16.805], [1.963, 3.912, 18.242], [1.959, 5.904, 19.637], [0.044, 5.895, 21.122], [0.106, 3.902, 22.503], [1.937, 3.891, 24.092], [1.883, 5.871, 25.507], [0.034, 5.899, 27.087], [3.934, -0.003, 16.779], [5.874, -0.006, 18.26], [5.869, 1.955, 19.707], [3.897, 1.935, 21.15], [3.898, 7.82, 22.631], [5.898, 7.794, 24.023], [5.862, 1.883, 25.711], [3.797, 1.941, 27.217], [3.924, 3.919, 16.798], [5.874, 3.92, 18.266], [5.875, 5.876, 19.723], [3.871, 5.897, 21.125], [3.806, 3.928, 22.54], [5.891, 3.975, 24.013], [5.979, 5.971, 25.586], [3.909, 5.893, 27.091], [0.049, 7.817, 28.612], [1.936, 7.826, 30.139], [1.932, 1.971, 31.54], [-0.005, 1.964, 33.0], [0.021, 3.944, 28.577], [1.936, 3.931, 30.093], [1.954, 5.867, 31.556], [-0.018, 5.873, 32.974], [3.872, 0.053, 28.707], [5.9, 0.016, 30.05], [5.905, 1.96, 31.517], [3.924, 1.964, 32.95], [3.896, 3.862, 28.671], [5.899, 3.902, 30.048], [5.879, 5.877, 31.487], [3.933, 5.874, 32.965]]}, "run_times": ["r²SCAN+rVV10 relaxation of a strained layer in VASP, 2 runs (4 to 32 atoms): 91 to 3,307 s each on 16 vCPUs (AMD EPYC).", "r²SCAN and HSE06 levels of a strained layer in VASP, 2 runs (4 to 32 atoms): 33 to 3,252 s each on 16 vCPUs (AMD EPYC).", "r²SCAN levels of a strained layer, without and with spin–orbit coupling, in VASP, 2 runs (4 to 32 atoms): 32 to 743 s each on 16 vCPUs (AMD EPYC).", "r²SCAN relaxation of the superlattice in VASP (96 atoms): 1,021 s on 60 vCPUs (AMD EPYC)."]}